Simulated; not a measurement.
{"formula": "Sr2Sc3Bi4", "space_group": "P2_1/c", "property": "electric field gradients and quadrupole couplings", "method": {"name": "r²SCAN+rVV10", "program": "dft", "known_error": "In our tests on 74 crystals, none a known magnet or with a U, 83 quadrupole couplings lay typically 10% from the measured ones, but small ones can be far off, and in four salts with nearly degenerate d orbitals Fe's Mössbauer splittings were mostly 1.6 to 3 times too large."}, "notes": ["The gradients are for atoms at rest. Vzz is the tensor's principal value of largest size. A coupling is the size of eQVzz/h, for the isotope's tabulated quadrupole moment Q (Stone, IAEA, INDC(NDS)-0833, 2021, and for Bi arXiv:2503.19488). A site's number counts its element's sites in the structure's order. The gradients are calculated with harder PAW data than usual, which can change the gradients at elements other than Bi by about a tenth.", "Spin–orbit coupling is left out, which can move the gradients at and beside Bi. In our tests it moved some heavy elements' by next to nothing, and Bi's in Bi₂Se₃ by over half.", "The gradients are those of the magnetic state, whose order, uneven filling of the orbitals or slight distortion can give a site a gradient or an asymmetry that the structure's symmetry forbids. Where it makes a site's atoms differ, the largest is given. An NQR line leaves out the hyperfine field of that order, which would split it."], "caution": "Some of these results are doubtful; see the notes after them.", "structure": {"cell": {"a": 8.29, "b": 8.241, "c": 8.309, "beta": 113.39}, "sites": [["Sr", "4e", 0.3147, 0.1769, 0.453], ["Sc", "2a", 0, 0, 0], ["Sc", "4e", 0.2455, 0.6435, 0.2514], ["Bi", "4e", 0.0079, 0.6522, 0.8555], ["Bi", "4e", 0.3997, 0.5551, 0.6567]], "relaxed_in": "r²SCAN+rVV10", "starting_structure": "a guess, made by putting other elements into another crystal's structure, and relaxing or resizing it with learned potentials"}, "values": {"sites": {"Sr": {"Vzz_1e21_V_per_m2": -2.77, "asymmetry": 0.5, "isotope": "87Sr", "quadrupole_coupling_size_MHz": 20.5, "highest_NQR_line_MHz": 3.34}, "Sc1": {"Vzz_1e21_V_per_m2": -1.46, "asymmetry": 0.01, "isotope": "45Sc", "quadrupole_coupling_size_MHz": 7.76, "highest_NQR_line_MHz": 1.66}, "Sc2": {"Vzz_1e21_V_per_m2": 1.34, "asymmetry": 0.24, "isotope": "45Sc", "quadrupole_coupling_size_MHz": 7.14, "highest_NQR_line_MHz": 1.52}, "Bi1": {"Vzz_1e21_V_per_m2": -11.5, "asymmetry": 0.21, "Vzz_axis": "at 60° to its shortest bond (to Sc)", "isotope": "209Bi", "quadrupole_coupling_size_MHz": 117, "highest_NQR_line_MHz": 19.5}, "Bi2": {"Vzz_1e21_V_per_m2": 5.58, "asymmetry": 0.84, "Vzz_axis": "at 75° to its shortest bond (to Sc)", "isotope": "209Bi", "quadrupole_coupling_size_MHz": 56.9, "highest_NQR_line_MHz": 8.92}}}, "ground_state": {"method": "r²SCAN+rVV10", "program": "dft", "energy_above_hull_meV_per_atom": 0, "magnetic_order": "ferromagnetic"}, "notes_on_the_results": {"notes": ["By Löwdin's projections, Bi1's p orbital along the axis of Vzz holds 1.35 electrons, and the two across it 1.30 each on average; Bi2's p orbital along the axis of Vzz holds 1.31 electrons, and the two across it 1.34 each on average. These counts move charge from anions to cations, so they compare only between sites with like neighbours, and to about 0.03 electron. In our tests an imbalance of under 0.2 electron followed the gradient poorly.", "At Sr, Sc1 and Sc2, a coarser mesh of k-points may change the gradient by up to a quarter, or by 0.04 × 10²¹ V/m² where it is small.", "Where the asymmetry is near 1, Vzz's sign and axis say little.", "The remaining notes are on the crystal's structure and ground state.", "DFT often gives a metal weak moments that the real one lacks, so this one's may not be real."]}, "run_times": {"this_property": ["r²SCAN+rVV10 single point with electric field gradients (18 atoms, 392 k-points, spin-polarised, 800 eV cutoff): 3.5 min on 32 vCPUs (AMD EPYC).", "r²SCAN+rVV10 single point with electric field gradients (18 atoms, 180 k-points, spin-polarised, 800 eV cutoff): 4.0 min on 16 vCPUs (Intel Xeon).", "r²SCAN+rVV10 single point (18 atoms, 180 k-points, spin-polarised): 3.1 min on 16 vCPUs (Intel Xeon).", "Together these used 3.8 vCPU-hours."]}}